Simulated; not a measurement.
{"formula": "KNaIn2Br4", "space_group": "P2/m", "property": "refractive index and optical absorption", "method": {"name": "r²SCAN+rVV10 by independent particles, moved to HSE06's gap, without excitons, local fields, phonons or spin–orbit coupling", "program": "dft", "known_error": "In our tests on 54 crystals with direct gaps over 1.2 eV, it missed the refractive index measured below the gap by 3% on average, while Abbe numbers were about a quarter too high, and absorption near the edge was often only half the measured."}, "notes": ["The onsets share the error of HSE06's gap. In our tests on 31 oxides and halides of Zn, Cd, Ga, In, Ge, Sn or Sb, HSE06's gap was nearly always narrower than the measured one, by 0.55 eV on average.", "Coordinates of k are in the reciprocal axes of the conventional cell.", "The remaining notes are on the crystal's structure and ground state.", "The gap of a halide in r²SCAN+rVV10 is typically 25 to 35% too narrow, by our tests."], "values": {"refractive_index_at_long_wavelengths": 2.0, "electronic_permittivity": 4.0, "refractive_index_at_589_nm": 2.1, "refractive_index_at_589_nm_by_polarisation": {"along b": 2.08, "along a": 2.08, "perpendicular to the ab plane": 2.12}, "birefringence_at_long_wavelengths": 0.038, "birefringence_at_589_nm": 0.043, "abbe_number": 14, "onset_of_direct_absorption_at_1_per_μm_eV": 3.34, "onset_above_band_gap_eV": 0.34, "onset_of_direct_absorption_at_10_per_μm_eV": 3.87, "direct_absorption_at_589_nm_per_μm": 0, "efficiency_of_an_ideal_solar_cell_0.5_μm_thick_by_direct_absorption_percent": 2.2}, "structure": {"cell": {"a": 7.746, "b": 4.46, "c": 8.05, "beta": 108.58}, "sites": [["K", "1a", 0, 0, 0], ["Na", "1e", 0.5, 0.5, 0], ["In", "1f", 0, 0.5, 0.5], ["In", "1g", 0.5, 0, 0.5], ["Br", "2m", 0.2701, 0, 0.7739], ["Br", "2n", 0.2586, 0.5, 0.2333]], "relaxed_in": "r²SCAN+rVV10", "starting_structure": "a calculated one from the Alexandria database"}, "ground_state": {"method": "r²SCAN+rVV10", "program": "dft", "energy_above_hull_meV_per_atom": 60, "magnetic_order": "none"}, "notes_on_the_results": {"notes": ["Every transition is moved up by 0.45 eV, which makes the least direct gap 3.13 eV, as in HSE06. The band gap in HSE06 is 2.99 eV, and without phonons nothing is absorbed between the two.", "The transition across r²SCAN+rVV10's least direct gap, at the zone-boundary point k = (0, 0, 0.5), is allowed: its Kane energy 2|p|²/m is 1.21 eV, as a mean over polarisations.", "Some polarisation reaches 1 per μm at 3.16 eV, and at 3.50 eV all of them do, a spread of 0.35 eV. The first polarisation lies perpendicular to the ab plane and the last along b, 90° apart.", "Up to 10 eV, the mean ε₂, smoothed by 0.1 eV, has peaks of 3.2 at 4.6 eV, 8.8 at 5.7 eV, 5.2 at 7.4 eV and 2.8 at 8.6 eV.", "Sunlight (AM1.5G) offers 1.9 mA/cm² above the band gap of 2.99 eV, of which a film 500 nm thick on a mirror, with no reflection at its front, absorbs 0.9 by direct transitions. With only the radiative loss of a perfect absorber with that gap, a film's efficiency would be 2.2%."]}, "run_times": {"this_property": ["HSE06 single point with band energies (8 atoms, 45 k-points, bands at 10 k-points): 16 s on 16 vCPUs (Intel Xeon).", "r²SCAN+rVV10 single point with independent-particle optics (8 atoms, 60 k-points, 30-point k-mesh for the optics, 82 bands, k·p interpolation between the k-points): 47 s on 4 vCPUs (Intel Xeon).", "r²SCAN+rVV10 single point with independent-particle optics (8 atoms, 60 k-points, 1 k-point for the optics, 20 empty bands): 28 s on 4 vCPUs (Intel Xeon).", "Together these used 9.3 vCPU-minutes."]}}